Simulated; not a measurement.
{"formula": "La3Hf2O4N3", "space_group": "Imm2", "property": "electric field gradients and quadrupole couplings", "method": {"name": "r²SCAN", "program": "dft", "known_error": "In our tests on 74 crystals, 83 quadrupole couplings of various elements lay typically 10% from the measured ones, and within 25% four times in five, though small ones can be far off."}, "notes": ["The gradients are for atoms at rest. Vzz is the tensor's principal value of largest size. A coupling is the size of eQVzz/h, for the isotope's tabulated quadrupole moment Q (Stone, IAEA, INDC(NDS)-0833, 2021). A site's number counts its element's sites in the structure's order.", "Spin–orbit coupling is left out, which can move the gradients at and beside Hf. In our tests it moved some heavy elements' by next to nothing, and Bi's in Bi₂Se₃ by over half.", "The remaining notes are on the crystal's structure and ground state.", "The gap in r²SCAN is typically 20 to 30% too narrow, by our tests."], "caution": "Some of these results are doubtful; see the notes after them.", "structure": {"cell": {"a": 4.254, "b": 20.898, "c": 4.086}, "sites": [["La", "2a", 0, 0, 0], ["La", "4d", 0, 0.1832, 0.1291], ["Hf", "4d", 0, 0.4004, 0.1183], ["O", "4d", 0, 0.2928, 0.1237], ["O", "4d", 0, 0.3851, 0.6286], ["N", "2b", 0, 0.5, 0.1859], ["N", "4d", 0, 0.1034, 0.6531]], "relaxed_in": "r²SCAN", "starting_structure": "a calculated one from the Alexandria database"}, "values": {"sites": {"La1": {"Vzz_1e21_V_per_m2": -5.12, "asymmetry": 0.31, "isotope": "139La", "quadrupole_coupling_size_MHz": 25.5, "highest_NQR_line_MHz": 5.41}, "La2": {"Vzz_1e21_V_per_m2": -19.7, "asymmetry": 0.08, "isotope": "139La", "quadrupole_coupling_size_MHz": 98.3, "highest_NQR_line_MHz": 21.0}, "Hf": {"Vzz_1e21_V_per_m2": 21.4, "asymmetry": 0.81, "isotope": "177Hf", "quadrupole_coupling_size_MHz": 1747, "highest_NQR_line_MHz": 348}, "O1": {"Vzz_1e21_V_per_m2": -2.24, "asymmetry": 0.64, "isotope": "17O", "quadrupole_coupling_size_MHz": 1.39, "highest_NQR_line_MHz": 0.389}, "O2": {"Vzz_1e21_V_per_m2": 0.87, "asymmetry": 0.9, "isotope": "17O", "quadrupole_coupling_size_MHz": 0.536, "highest_NQR_line_MHz": 0.144}, "N1": {"Vzz_1e21_V_per_m2": -2.7, "asymmetry": 0.66, "Vzz_axis": "along b (towards a neighbouring Hf)", "isotope": "14N", "quadrupole_coupling_size_MHz": 1.34, "highest_NQR_line_MHz": 1.22}, "N2": {"Vzz_1e21_V_per_m2": -3.01, "asymmetry": 0.08, "Vzz_axis": "along a (towards a neighbouring Hf)", "isotope": "14N", "quadrupole_coupling_size_MHz": 1.49, "highest_NQR_line_MHz": 1.15}}}, "ground_state": {"method": "r²SCAN", "program": "dft", "energy_above_hull_meV_per_atom": 80, "magnetic_order": "none"}, "notes_on_the_results": {"notes": ["By Löwdin's projections, N1's p orbital along the axis of Vzz holds 1.47 electrons, and the two across it 1.38 each on average; N2's p orbital along the axis of Vzz holds 1.49 electrons, and the two across it 1.38 each on average. These counts move charge from anions to cations, so they compare only between sites with like neighbours, and to about 0.03 electron. In our tests an imbalance of under 0.2 electron followed the gradient poorly.", "Where the asymmetry is near 1, Vzz's sign and axis say little."]}, "run_times": {"this_property": ["r²SCAN single point with electric field gradients (12 atoms, 200 k-points): 27 s on 4 vCPUs (AMD EPYC).", "r²SCAN single point (12 atoms, 200 k-points): 35 s on 4 vCPUs (AMD EPYC).", "Together these used 4.1 vCPU-minutes."]}}